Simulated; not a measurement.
{"formula": "InAlSe2", "space_group": "P-1", "property": "refractive index and optical absorption", "method": {"name": "r²SCAN+rVV10 by independent particles, moved to HSE06's gap, without excitons, local fields, phonons or spin–orbit coupling", "program": "dft", "known_error": "In our tests on 54 crystals with direct gaps over 1.2 eV, it missed the refractive index measured below the gap by 3% on average, while Abbe numbers were about a quarter too high, and absorption near the edge was often only half the measured."}, "notes": ["The onsets share the error of HSE06's gap. In our tests on 150 semiconductors to which it gave 1 to 4 eV, HSE06 missed the measured gap by 0.3 eV on average, and was up to about 1 eV too narrow in ionic ones.", "Coordinates of k are in the reciprocal axes of the conventional cell."], "caution": "Some of these results are doubtful; see the notes after them.", "values": {"refractive_index_at_long_wavelengths": 2.91, "electronic_permittivity": 8.46, "refractive_index_at_589_nm": 3.24, "refractive_index_at_589_nm_by_polarisation": {"at 6° from b": 3.14, "at 32° from a": 3.27, "nearly perpendicular to the ab plane": 3.33}, "birefringence_at_long_wavelengths": 0.293, "birefringence_at_589_nm": 0.191, "abbe_number": null, "onset_of_direct_absorption_at_1_per_μm_eV": 1.58, "onset_above_band_gap_eV": 0.52, "onset_of_direct_absorption_at_10_per_μm_eV": 2.21, "direct_absorption_at_589_nm_per_μm": 9.5, "efficiency_of_an_ideal_solar_cell_0.5_μm_thick_by_direct_absorption_percent": 17.9}, "structure": {"cell": {"a": 6.158, "b": 6.361, "c": 6.974, "alpha": 104.51, "beta": 102.56, "gamma": 118.33}, "sites": [["In", "2i", 0.2138, 0.1931, 0.4006], ["Al", "2i", 0.2534, 0.5153, 0.0002], ["Se", "2i", 0.1461, 0.6483, 0.2987], ["Se", "2i", 0.3254, 0.1712, 0.9962]], "relaxed_in": "r²SCAN+rVV10", "starting_structure": "a calculated one from the Alexandria database"}, "ground_state": {"method": "r²SCAN+rVV10", "program": "dft", "energy_above_hull_meV_per_atom": 62, "magnetic_order": "none"}, "notes_on_the_results": {"notes": ["Every transition is moved up by 0.25 eV, which makes the least direct gap 1.58 eV, as in HSE06. The band gap in HSE06 is 1.05 eV, and without phonons nothing is absorbed between the two.", "The transition across r²SCAN+rVV10's least direct gap, at a point near k = (0.49, −0.51, 0.41), is allowed: its Kane energy 2|p|²/m is 1.98 eV, as a mean over polarisations.", "Some polarisation reaches 1 per μm at 1.58 eV, and at 2.17 eV all of them do, a spread of 0.59 eV. The first polarisation lies at 39° from b and the last at 23° from a, 78° apart.", "Up to 9 eV, the mean ε₂, smoothed by 0.1 eV, has a peak of 11 at 4.1 eV.", "Light of 589 nm lies above the direct gap, so the index there is the real part of a complex one, which we haven't tested and which can change fast with the wavelength. The mean index rises by 0.0813 from 656 to 486 nm, for an Abbe number of 27.5, which doesn't count, since the crystal absorbs at or near those wavelengths.", "Sunlight (AM1.5G) offers 45.5 mA/cm² above the band gap of 1.05 eV, of which a film 500 nm thick on a mirror, with no reflection at its front, absorbs 26.0 by direct transitions. With only the radiative loss of a perfect absorber with that gap, a film's efficiency would be 17.9%. With so indirect a gap a real film also absorbs with a phonon's help, as silicon does, and could be far more efficient.", "The remaining notes are on the crystal's structure and ground state.", "The crystal lies 62 meV per atom above another structure of this formula, one from OQMD in space group I4/mcm.", "At its size, the gap in r²SCAN+rVV10 is typically 20 to 40% too narrow, by our tests, and can be under half the real one."]}, "run_times": {"this_property": ["HSE06 single point with band energies (8 atoms, 100 k-points, bands at 6 k-points): 27 s on 16 vCPUs (AMD EPYC).", "r²SCAN+rVV10 single point with independent-particle optics (8 atoms, 180 k-points, 87 bands, k·p interpolation between the k-points): 28 s on 16 vCPUs (AMD EPYC).", "r²SCAN+rVV10 single point with independent-particle optics (8 atoms, 180 k-points, 1 k-point for the optics, 13 empty bands): 16 s on 16 vCPUs (AMD EPYC).", "Together these used 19 vCPU-minutes."]}}